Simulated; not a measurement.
{"formula": "Ni5Al2Si", "space_group": "Pbam", "property": "Bader charges", "method": {"name": "r²SCAN, with Bader's analysis of the density", "program": "our DFT code", "known_error": "In our tests on over 100 crystals, our DFT code's and VASP's mean charges of an element differed by 0.01 e in the median, and by about 0.3 e at most, in perchlorates, where our DFT code's match a calculation with all the electrons."}, "notes": ["Sites are numbered by element in the order of the structure's list, and are given only where an element's atoms differ by 0.05 e or more.", "A Bader charge is not an oxidation state: in a salt it's usually smaller, and in an alloy it also counts how the atoms share the space.", "Our own script averages the atoms' charges, and gives any maximum of the density on a bond between two like atoms of a non-metal or metalloid to those atoms.", "Electrons between the atoms, as in an electride, count as an atom's unless the density has a maximum there."], "structure": {"cell": {"a": 4.903, "b": 9.621, "c": 3.762}, "sites": [["Ni", "2a", 0, 0, 0], ["Ni", "4g", 0.0813, 0.261, 0], ["Ni", "4h", 0.1789, 0.6038, 0.5], ["Al", "4h", 0.1663, 0.857, 0.5], ["Si", "2c", 0, 0.5, 0]], "relaxed_in": "r²SCAN", "starting_structure": "a calculated one from the Alexandria database"}, "values": {"mean_charges_e": {"Ni": -0.88, "Al": 2.02, "Si": 0.34}, "charges_of_unlike_sites_e": {"Ni1": -0.83, "Ni2": -0.83, "Ni3": -0.95}, "mean_basin_volumes_Å3": {"Ni": 13.5, "Al": 5.1, "Si": 11.2}}, "ground_state": {"method": "r²SCAN", "program": "our DFT code", "energy_above_hull_meV_per_atom": 0, "magnetic_order": "none"}, "run_times": {"this_property": ["Our DFT code, r²SCAN single point with Bader charges (16 atoms, 504 k-points): 29 s on 16 vCPUs (AMD EPYC)."]}}